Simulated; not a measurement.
{"formula": "Na2NiH6", "space_group": "Fm-3m", "property": "electric field gradients and quadrupole couplings", "method": {"name": "r²SCAN", "program": "dft", "known_error": "In our tests on 74 crystals, 83 quadrupole couplings of various elements lay typically 10% from the measured ones, and within 25% four times in five, though small ones can be far off."}, "notes": ["The gradients are for atoms at rest. Vzz is the tensor's principal value of largest size. A coupling is the size of eQVzz/h, for the isotope's tabulated quadrupole moment Q (Stone, IAEA, INDC(NDS)-0833, 2021).", "Our tests had no ²H.", "The remaining notes are on the crystal's structure and ground state.", "The gap in r²SCAN is typically 20 to 30% too narrow, by our tests."], "structure": {"cell": {"a": 7.033}, "sites": [["Na", "8c", 0.25, 0.25, 0.25], ["Ni", "4a", 0, 0, 0], ["H", "24e", 0.2118, 0, 0]], "relaxed_in": "r²SCAN", "starting_structure": "a calculated one from the Alexandria database"}, "values": {"sites": {"Na": {"Vzz_1e21_V_per_m2": 0.0}, "Ni": {"Vzz_1e21_V_per_m2": 0.0}, "H": {"Vzz_1e21_V_per_m2": 1.14, "asymmetry": 0.0, "Vzz_axis": "along ⟨100⟩ (towards a neighbouring Ni)", "isotope": "2H", "quadrupole_coupling_size_MHz": 0.079, "highest_NQR_line_MHz": 0.059}}}, "ground_state": {"method": "r²SCAN", "program": "dft", "energy_above_hull_meV_per_atom": 0, "magnetic_order": "none"}, "notes_on_the_results": {"notes": ["Among the atoms of H, Vzz lies along 3 different directions."]}, "run_times": {"this_property": ["r²SCAN single point with electric field gradients (9 atoms, 432 k-points): 5 s on 4 vCPUs (Intel Xeon)."]}}